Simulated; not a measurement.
{"material": "amorphous SiO₂/largely crystalline HfO₂ with an oxide layer of 75% Sn and 25% Ti", "family": "dipole layers between amorphous silica and largely crystalline hafnia", "design": {"dopant": "Ti", "codopant": "Sn", "share": 75}, "added_cations_1e14_per_cm2": {"Sn": 5.44, "Ti": 1.81}, "method": "Learned potentials made this structure. NEP89 quenched the two films, and PET-MAD relaxed them, and then, with every mass set to 25 u, melted the middle of the stack at 5000 K, held it at 3200 K for 4.5 ps, cooled it to 1400 K in 9 ps and then to 100 K, and relaxed it. r²SCAN at 500 eV (PAW, Γ point, dipole correction) then relaxed it for up to 12 steps, towards 0.12 eV/Å. Atoms tagged 0 stayed where the potentials put them, and those tagged 2 moved as one body. The undoped stacks' and crystalline oxides' values were calculated beforehand in the DFT code, with the same PAW files. A threshold shift is the vacuum step of a blank, which is the same stack with a layer of HfO₂, less this stack's.", "check_against_measurements": "This method missed its check: for six elements, differences between mean shifts were 0.32 V off, where 0.25 was allowed and predicting no change gives 0.44. That supports a large change's direction, and not its size. The other quantities are unchecked. No measured shift was compared for Sn. Measured with Ti alone, in other stacks: about +0.25 V for 1 nm of its oxide (Maeng et al., Applied Physics Letters 96, 082905, 2010).", "limits": "There is no silicon channel, gate metal or fixed charge, and the layer was put at the interface by hand. The potentials have no explicit long-range electrostatics. PET-MAD's energies favour large dipoles more than r²SCAN's do, so it probably exaggerates differences between layers. The slab's free faces can set its gap. The melt's height is fixed by an assumed volume for each oxide, which the added thickness mostly repeats.", "note": "This is one small glass. Its step scatters from glass to glass by 0.6 to 1.2 V, depending on the layer, so only the mean of many is a prediction. A state's shares are as the DFT code divides it among the atoms, and another division would give other shares.", "zero_of_the_shifts": "The blank only adds HfO₂ to HfO₂, which should shift nothing, yet its vacuum step lies 0.26 ± 0.05 V from that of the stack with no layer, for an unknown cause. So the zero of these shifts is unsure by about that much, and those from the blank were mostly more negative than the measured ones. This layer's mean shift is negative from the blank and positive from the stack with no layer, so the calculation doesn't show which way it moves a threshold.", "threshold_shift_of_all_cells_V": {"mean": -0.177, "standard_error": 0.064, "cells": 120, "mean_from_the_stack_with_no_layer": 0.059}, "left_out_of_the_mean_because": "the gap was under 0.2 eV", "r2SCAN": {"vacuum_step_hafnia_less_silica_eV": -1.55, "slab_gap_eV": 0.024, "highest_filled_state_shares": {"O": 0.79, "Si": 0.01, "Hf": 0.02, "Sn": 0.17, "Ti": 0.0}, "lowest_empty_state_shares": {"O": 0.7, "Si": 0.01, "Hf": 0.02, "Sn": 0.27, "Ti": 0.0}, "threshold_shift_V": -0.449, "largest_force_left_eV_per_angstrom": 0.109, "dopants": {"Sn": {"effective_coordination_number": 4.46, "oxygen_bond_angstrom": 2.017, "share_of_its_oxygens_on_Si": 0.52, "share_of_its_oxygens_on_Hf": 0.48}, "Ti": {"effective_coordination_number": 5.19, "oxygen_bond_angstrom": 1.91, "share_of_its_oxygens_on_Si": 0.18, "share_of_its_oxygens_on_Hf": 0.73}}, "Si_O_Si_bridges": 39, "oxygens_on_one_Si": 18, "O_O_bonds": 0}, "structure_from_the_learned_potentials": {"cell_angstrom": [10.5, 10.5, 29.0], "elements": "O O O O Si O O Si O O O Si O O Si O O Si O O O O O O O O O O Si O Si O Si O O Si O Si O O O O Si O Si O O Si O O Si Si Si O O Si O O O O O Si Si O Si Si O Si Si Si O O O O O O O O O O O Hf Hf O Hf Hf O O O O O O O O O O O O O Hf O Hf O Hf O O O Hf O O O O Hf O O O O O Hf O Hf O Hf Hf Hf Hf Hf Hf Hf Hf O O O Hf Hf O O Hf O O O Hf O Hf Sn O O O Sn O Ti O O Sn O O O O O Ti O Sn Sn O O O Sn O", "tags": "101111010100111100110011010010011000100010010101010101110000000101001001112111112221212111222121222222121211122211112212112111112122122222221112111111111111111111111111", "positions_angstrom": [[0.785, 1.684, 9.897], [8.316, 8.392, 5.304], [9.188, 7.4, 13.817], [4.731, 0.127, 13.048], [4.779, 3.465, 10.23], [7.612, 7.108, 11.764], [6.318, 6.711, 5.125], [3.318, 3.944, 15.432], [1.421, 1.264, 5.379], [4.256, 3.266, 11.782], [6.534, 1.057, 5.804], [5.37, 5.598, 5.817], [6.276, 0.705, 10.263], [4.281, 4.871, 9.409], [5.144, 9.242, 13.77], [9.605, 3.683, 9.682], [9.181, 1.003, 5.445], [1.27, 0.757, 8.676], [8.664, 1.681, 10.833], [6.685, 8.721, 13.585], [0.269, 9.429, 5.58], [5.67, 9.144, 5.612], [4.89, 3.894, 14.826], [3.312, 7.503, 8.906], [2.613, 5.385, 7.42], [6.946, 6.105, 14.174], [7.86, 4.992, 7.981], [8.038, 2.604, 7.162], [7.616, 7.344, 13.392], [3.978, 0.631, 5.58], [2.709, 4.539, 6.036], [4.131, 7.93, 13.491], [2.765, 8.824, 9.824], [3.137, 3.019, 6.333], [5.168, 0.045, 7.877], [8.206, 8.943, 8.204], [1.52, 9.714, 9.238], [0.126, 0.5, 5.963], [1.202, 4.577, 5.444], [2.591, 0.856, 7.749], [6.429, 3.306, 10.266], [9.595, 8.329, 7.625], [6.825, 8.054, 5.886], [9.59, 9.908, 15.168], [2.78, 1.459, 6.248], [3.977, 9.906, 10.016], [8.992, 4.563, 5.642], [8.719, 7.547, 10.675], [10.44, 6.802, 5.651], [7.059, 0.126, 20.115], [10.389, 5.257, 6.124], [0.578, 10.086, 14.622], [3.793, 6.082, 8.261], [10.069, 8.176, 11.27], [9.124, 6.241, 9.813], [7.057, 1.95, 11.009], [3.939, 5.173, 5.148], [8.042, 10.459, 7.638], [7.034, 8.044, 7.515], [0.086, 0.824, 7.575], [4.993, 6.322, 7.217], [9.786, 8.22, 6.01], [7.77, 4.099, 6.632], [8.095, 8.752, 9.771], [9.235, 4.966, 8.851], [4.906, 0.584, 9.394], [6.305, 4.276, 5.973], [5.329, 0.082, 6.254], [10.061, 2.493, 10.649], [7.97, 1.132, 6.527], [10.423, 5.112, 7.759], [2.37, 8.134, 11.224], [2.076, 9.486, 19.314], [7.06, 3.837, 19.819], [5.71, 7.105, 23.821], [3.27, 5.599, 18.857], [9.784, 3.777, 20.299], [1.306, 8.661, 14.225], [1.757, 6.085, 12.91], [5.05, 6.777, 16.254], [8.472, 1.854, 22.058], [1.752, 8.85, 23.447], [4.339, 0.102, 22.348], [10.383, 3.318, 15.206], [9.586, 3.604, 22.348], [3.378, 2.099, 18.748], [5.75, 5.348, 21.865], [9.592, 6.897, 20.276], [4.592, 7.214, 20.269], [9.309, 2.209, 18.114], [8.152, 7.1, 23.873], [2.9, 0.101, 23.872], [3.223, 5.352, 22.059], [7.266, 0.039, 16.966], [0.459, 7.103, 23.819], [4.523, 3.457, 20.155], [5.71, 3.601, 23.822], [0.502, 8.85, 21.862], [2.9, 3.601, 23.875], [1.752, 5.351, 23.447], [8.151, 0.101, 23.871], [7.004, 8.85, 23.448], [1.523, 0.231, 15.753], [1.752, 1.849, 23.447], [7.452, 3.645, 15.99], [0.5, 5.352, 21.861], [10.008, 0.133, 20.255], [0.027, 8.71, 19.62], [4.385, 0.84, 20.03], [3.223, 1.853, 22.058], [8.474, 8.851, 22.058], [8.472, 5.352, 22.057], [3.461, 7.354, 15.434], [3.556, 0.44, 17.449], [2.695, 2.91, 14.262], [0.118, 9.258, 17.661], [8.151, 3.603, 23.875], [5.75, 1.843, 21.865], [1.388, 5.108, 19.611], [0.5, 1.842, 21.863], [6.846, 5.939, 16.156], [5.214, 8.935, 18.369], [7.003, 1.85, 23.449], [6.634, 8.702, 19.75], [8.687, 9.242, 16.828], [8.473, 5.301, 19.541], [0.112, 1.969, 19.626], [5.265, 5.233, 19.485], [4.337, 3.602, 22.351], [9.422, 3.682, 16.864], [2.9, 7.101, 23.872], [5.751, 8.849, 21.865], [1.456, 7.149, 19.656], [9.589, 0.102, 22.346], [7.003, 5.351, 23.449], [3.223, 8.851, 22.058], [0.46, 3.603, 23.817], [4.338, 7.103, 22.348], [5.71, 0.102, 23.821], [0.459, 0.102, 23.819], [8.401, 5.344, 17.567], [6.249, 1.869, 19.886], [5.696, 4.704, 17.576], [9.588, 7.102, 22.346], [3.237, 7.848, 18.94], [0.159, 3.131, 12.0], [5.429, 1.526, 15.384], [7.751, 7.641, 16.355], [3.51, 6.537, 11.96], [6.764, 2.081, 12.589], [5.78, 3.116, 16.46], [4.277, 2.111, 9.401], [8.458, 8.73, 18.885], [5.347, 10.445, 16.849], [0.625, 0.621, 13.353], [5.567, 1.955, 17.969], [1.465, 1.326, 18.298], [0.306, 4.691, 18.054], [3.488, 3.226, 16.887], [1.842, 10.162, 17.466], [2.684, 8.27, 17.033], [0.812, 2.524, 13.729], [0.443, 7.506, 12.866], [6.903, 6.558, 19.619], [1.916, 3.152, 19.845], [2.761, 5.445, 15.429], [4.977, 2.131, 13.439], [4.708, 9.285, 15.358]]}, "structure_after_r2SCAN": {"cell_angstrom": [10.5, 10.5, 29.0], "elements": "O O O O Si O O Si O O O Si O O Si O O Si O O O O O O O O O O Si O Si O Si O O Si O Si O O O O Si O Si O O Si O O Si Si Si O O Si O O O O O Si Si O Si Si O Si Si Si O O O O O O O O O O O Hf Hf O Hf Hf O O O O O O O O O O O O O Hf O Hf O Hf O O O Hf O O O O Hf O O O O O Hf O Hf O Hf Hf Hf Hf Hf Hf Hf Hf O O O Hf Hf O O Hf O O O Hf O Hf Sn O O O Sn O Ti O O Sn O O O O O Ti O Sn Sn O O O Sn O", "tags": "101111010100111100110011010010011000100010010101010101110000000101001001112111112221212111222121222222121211122211112212112111112122122222221112111111111111111111111111", "positions_angstrom": [[0.8, 1.687, 9.901], [8.316, 8.392, 5.304], [9.101, 7.4, 13.875], [4.661, 0.247, 12.94], [4.814, 3.523, 10.202], [7.625, 7.089, 11.74], [6.318, 6.711, 5.125], [3.465, 4.162, 15.271], [1.421, 1.264, 5.379], [4.277, 3.45, 11.76], [6.534, 1.057, 5.804], [5.37, 5.598, 5.817], [6.309, 0.738, 10.227], [4.278, 4.955, 9.468], [5.166, 9.381, 13.614], [9.6, 3.682, 9.675], [9.181, 1.003, 5.445], [1.27, 0.757, 8.676], [8.688, 1.7, 10.858], [6.698, 8.881, 13.371], [0.269, 9.429, 5.58], [5.67, 9.144, 5.612], [5.043, 4.094, 14.737], [3.33, 7.527, 8.866], [2.613, 5.385, 7.42], [6.771, 6.334, 14.18], [7.86, 4.992, 7.981], [8.038, 2.604, 7.162], [7.549, 7.452, 13.328], [3.978, 0.631, 5.58], [2.709, 4.539, 6.036], [4.182, 7.989, 13.401], [2.819, 8.847, 9.759], [3.137, 3.019, 6.333], [5.168, 0.045, 7.877], [8.206, 8.943, 8.204], [1.537, 9.712, 9.244], [0.126, 0.5, 5.963], [1.202, 4.577, 5.444], [2.591, 0.856, 7.749], [6.454, 3.34, 10.231], [9.595, 8.329, 7.625], [6.825, 8.054, 5.886], [9.731, 10.0, 14.982], [2.78, 1.459, 6.248], [4.004, 9.936, 10.012], [8.992, 4.563, 5.642], [8.731, 7.549, 10.65], [10.44, 6.802, 5.651], [7.105, 0.438, 19.878], [10.389, 5.257, 6.124], [0.73, 10.184, 14.467], [3.793, 6.082, 8.261], [10.059, 8.204, 11.298], [9.16, 6.249, 9.814], [7.084, 1.981, 10.974], [3.939, 5.173, 5.148], [8.042, 10.459, 7.638], [7.034, 8.044, 7.515], [0.086, 0.824, 7.575], [4.993, 6.322, 7.217], [9.786, 8.22, 6.01], [7.77, 4.099, 6.632], [8.104, 8.757, 9.775], [9.235, 4.966, 8.851], [4.927, 0.618, 9.377], [6.305, 4.276, 5.973], [5.329, 0.082, 6.254], [10.084, 2.51, 10.642], [7.97, 1.132, 6.527], [10.423, 5.112, 7.759], [2.451, 8.132, 11.173], [2.184, 9.78, 19.175], [7.198, 4.169, 19.696], [5.826, 7.45, 23.671], [3.379, 5.914, 18.773], [9.954, 4.137, 20.15], [1.389, 8.708, 14.081], [1.548, 6.009, 12.745], [5.087, 7.026, 16.494], [8.589, 2.199, 21.908], [1.869, 9.196, 23.297], [4.455, 0.447, 22.198], [10.642, 3.529, 15.116], [9.703, 3.949, 22.198], [3.468, 2.438, 18.539], [5.867, 5.694, 21.715], [9.674, 7.233, 20.097], [4.754, 7.574, 20.106], [9.434, 2.576, 17.99], [8.268, 7.445, 23.723], [3.016, 0.447, 23.722], [3.34, 5.697, 21.909], [7.382, 0.368, 16.697], [0.576, 7.449, 23.669], [4.659, 3.737, 19.969], [5.826, 3.946, 23.672], [0.619, 9.195, 21.712], [3.017, 3.946, 23.725], [1.868, 5.696, 23.297], [8.268, 0.446, 23.721], [7.121, 9.196, 23.298], [1.7, 0.338, 15.568], [1.869, 2.194, 23.297], [7.633, 3.856, 15.845], [0.617, 5.697, 21.711], [10.112, 0.471, 20.098], [0.145, 9.046, 19.515], [4.483, 1.158, 19.931], [3.34, 2.198, 21.908], [8.591, 9.196, 21.908], [8.588, 5.698, 21.907], [3.626, 7.583, 15.461], [3.656, 0.722, 17.323], [2.872, 3.062, 14.122], [0.19, 9.596, 17.554], [8.268, 3.948, 23.725], [5.867, 2.189, 21.715], [1.423, 5.416, 19.553], [0.616, 2.188, 21.713], [6.894, 6.229, 16.161], [5.302, 9.275, 18.228], [7.12, 2.195, 23.299], [6.662, 8.981, 19.632], [8.768, 9.536, 16.692], [8.605, 5.623, 19.368], [0.242, 2.297, 19.496], [5.363, 5.546, 19.333], [4.454, 3.948, 22.201], [9.592, 4.001, 16.713], [3.017, 7.446, 23.722], [5.868, 9.194, 21.715], [1.558, 7.455, 19.579], [9.705, 0.448, 22.196], [7.12, 5.696, 23.299], [3.34, 9.197, 21.908], [0.576, 3.949, 23.667], [4.455, 7.449, 22.198], [5.827, 0.448, 23.671], [0.576, 0.447, 23.669], [8.498, 5.636, 17.389], [6.381, 2.252, 19.743], [5.827, 4.847, 17.456], [9.705, 7.447, 22.196], [3.311, 8.104, 18.828], [0.2, 3.207, 11.964], [5.453, 1.718, 15.265], [7.746, 7.97, 16.263], [3.335, 6.595, 12.08], [6.75, 2.125, 12.547], [5.988, 3.336, 16.302], [4.291, 2.151, 9.427], [8.506, 9.085, 18.769], [5.446, 10.698, 16.703], [0.804, 0.724, 13.205], [5.667, 2.204, 17.835], [1.559, 1.625, 18.139], [0.371, 5.096, 17.943], [3.492, 3.526, 16.755], [1.923, 10.449, 17.358], [2.71, 8.512, 16.938], [0.966, 2.616, 13.642], [0.314, 7.52, 12.931], [7.0, 6.861, 19.337], [2.035, 3.482, 19.657], [2.953, 5.685, 15.119], [4.956, 2.251, 13.356], [4.834, 9.412, 15.231]]}, "run_times": ["melt and quench of 2 cells with the learned potential PET-MAD, 64 runs (168 atoms): 2,033 to 5,583 s each on 4 vCPUs (AMD EPYC, Intel Xeon).", "r²SCAN relaxation, 127 runs (168 atoms): 109 to 1,089 s each on 16 vCPUs (AMD EPYC, Intel Xeon).", "HSE06 single point, 3 runs (168 atoms): 490 to 1,494 s each on 16 vCPUs (AMD EPYC, Intel Xeon)."]}